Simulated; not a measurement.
{"formula": "Mg2(SeO3)F2", "space_group": "Pnma", "property": "point defect", "of": {"defect": "N on O's site", "site": ["O", "4c", 0.163, 0.25, 0.1027]}, "method": {"name": "r²SCAN supercell at one k-point, searched from several starting structures in PBEsol, corrected for its size, and set against HSE06's band edges", "program": "VASP 6.6.1, with our DFT code for the band edges and the permittivity, and pydefect 0.10.1 for the correction", "known_error": "Twenty-four acceptors' levels were 0.26 eV from measured ones on average, and mostly too deep; formation energies were 0.5 eV off for Schottky and Frenkel pairs, nearly all in halides, and a like calculation of neutral oxygen vacancies was 0.8 eV off."}, "notes": ["F₂, N₂ and O₂ are taken as no richer than at 1000 K and 1 bar, and all else is at 0 K.", "The remaining notes are on the crystal's structure and ground state.", "The gap in r²SCAN is typically 20 to 30% too narrow, by our tests."], "caution": "Some of these results are doubtful; see the notes after them.", "values": {"host_band_gap_eV": 6.81, "stable_charges": [1, 0, -1], "transition_levels": [{"charges": "+1/0", "above_valence_band_eV": 0.45, "below_conduction_band_eV": 6.36}, {"charges": "0/-1", "above_valence_band_eV": 3.0, "below_conduction_band_eV": 3.81}], "formation_energy_with_fermi_level_at_valence_band_top_eV": {"+1": 3.4, "0": 3.85, "-1": 6.84}, "formation_energy_with_fermi_level_in_mid_gap_eV": 3.44, "growth_for_these_energies": {"favours_the_defect": "most", "chemical_potentials_from_elements_at_0_K_eV": {"N": -1.03, "O": -1.61}, "in_equilibrium_with": ["N₂ gas at 1000 K and 1 bar", "elemental Se", "solid MgF₂ from the Materials Project", "solid MgO from the Materials Project"]}, "unpaired_electrons": {"+1": 0, "0": 1, "-1": 0}, "capture_of_a_carrier": {"charge_before": 0, "captures": "electron", "zero_phonon_line_eV": 3.81, "relaxation_energy_eV": 1.0, "mean_phonon_energy_meV": 68, "huang_rhys_factor": 14.6, "classical_barrier_to_nonradiative_capture_eV": 1.98, "emission_peak_if_radiative_eV": 2.81, "emission_width_at_300_K_eV": 0.66}}, "structure": {"cell": {"a": 7.156, "b": 10.107, "c": 5.193}, "sites": [["Mg", "8d", 0.0938, 0.0629, 0.2469], ["Se", "4c", 0.3193, 0.25, 0.8477], ["O", "4c", 0.163, 0.25, 0.1027], ["O", "8d", 0.0407, 0.621, 0.4273], ["F", "8d", 0.159, 0.5417, 0.9251]], "relaxed_in": "r²SCAN", "starting_structure": "a guess, made by putting other elements into another crystal's structure, and relaxing or resizing it with learned potentials"}, "ground_state": {"method": "r²SCAN", "program": "our DFT code", "energy_above_hull_meV_per_atom": 0, "magnetic_order": "none"}, "notes_on_the_results": {"notes": ["Charges from +1 to −1 were calculated, in a supercell of 128 atoms whose images lie 12.4 Å apart. There, at one mean-value k-point, away from Γ, VASP relaxed ten defect structures with PBEsol, and then, with r²SCAN, the best at each charge that the defect held. A relaxation stops, often at its first step in the second functional, once it is predicted to gain under 4 meV more in the first or 8 meV in the second, and that gain is counted. One that runs out of steps may have up to 50 meV left. The size correction (after Kumagai and Oba) uses a static permittivity of 5.6 to 7.3 by axis. Of two sites it is on the one that is lowest at a charge of −1, by 0.06 eV in PBEsol. Its other charges were started only there, and on another site its levels may differ.", "Aligned by the mean electrostatic potential, HSE06's valence-band top lies 0.65 eV below r²SCAN's, and its conduction-band bottom 0.42 eV above r²SCAN's, whose gap is 5.74 eV with the supercell's settings. Unless it is said below, a deep level stays put while those edges move, so its depth changes by that edge's shift.", "At a charge of −1, it has 1 Se at 1.69 Å and 2 Mg at 2.05 Å, where O had 1 Se at 1.73 Å and 2 Mg at 2.09 Å. At a charge of 0, with one unpaired electron and 81% of the atoms' spin on one N, it has 1 Se at 1.76 Å and 2 Mg at 2.15 Å, where O had 1 Se at 1.73 Å and 2 Mg at 2.09 Å. At a charge of +1, it has 1 Se at 1.65 Å and 2 Mg at 2.21 Å, where O had 1 Se at 1.73 Å and 2 Mg at 2.09 Å.", "At a charge of 0 the defect can capture an electron from the conduction-band bottom, which frees 3.81 eV. The atoms then move, by 1.8 amu^½ Å in mass-weighted distance, and give 1.00 eV to phonons, so the emission peaks at 2.81 eV. Of that relaxation, 0.39 eV is the correction for the cell's size, mostly for the ions' polarisation beyond it. The motion and its forces are only those within the cell. By the forces that set off that motion, the phonons' mean energy is 68 meV, and so the Huang–Rhys factor is 15. That makes the band 0.62 eV wide at half its height in the cold, and 0.66 eV at 300 K. The two states' parabolas cross 2.0 eV up, which is the classical barrier to capture without light. Any error in HSE06's gap passes into these energies. Stiff modes rule the phonons' mean energy, so the Huang–Rhys factor is a lower bound. The electron is taken from its band's edge, though by this method it first traps itself in this crystal, by 1.47 eV, which would lower the zero-phonon line by as much. In our tests in GaN, this method's emission peaks were 0.15 to 0.9 eV too low.", "The level (+1/0) lies inside r²SCAN's own valence band, and would leave the gap if it moved with that edge to HSE06's. By this method, the last hole at a charge of +1 is bound hardly more deeply, if at all, than one that traps itself in the perfect crystal, which gains 0.90 eV with its self-interaction avoided. So it may belong or pass to the host, and that charge may not be stable. Only the nearest neighbours are listed, so longer bonds may be left out. HSE06 often makes so wide a gap too narrow, by a few tenths of an eV or, in the widest, by over 2 eV, so levels may lie further from one edge or both than is given, and one just inside the true gap may be missed. The edges' error also passes into the formation energies of charged states, and of those with a shallow or localised carrier."]}, "run_times": {"this_property": ["Our DFT code, r²SCAN single point (32 atoms, 36 k-points): 8 s on 4 vCPUs (AMD EPYC).", "Our DFT code, HSE06 single point with band energies (32 atoms, 18 k-points, bands at 4 k-points): 2.4 min on 16 vCPUs (Intel Xeon).", "Our DFT code, r²SCAN single point with band energies (32 atoms, 64 k-points, bands at 4 k-points): 14 s on 16 vCPUs (Intel Xeon).", "Our DFT code, r²SCAN DFPT Γ-point phonons, permittivity and Born charges with their ground state (32 atoms, 36 k-points, further k-points of its own for the field's response): 78 s on 16 vCPUs (AMD EPYC).", "pydefect, finite-size charge corrections, 11 runs: 2 to 4 s each on 4 vCPUs (AMD EPYC), summing to 34 s.", "Its runs, timed or not, include those on the perfect crystal, and any on an element, but not those behind its hull of competing phases."]}}